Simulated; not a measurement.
{"formula": "Ba2Au4Ga3Sb", "space_group": "P-4m2", "property": "relaxed structure and formation energy", "method": {"name": "r²SCAN", "program": "our DFT code", "known_error": "On alloys and other crystals with few anions or none in our tests, it missed measured formation enthalpies by 0.05 eV per atom and volumes by 1.5% on average."}, "notes": ["A learned potential took the relaxation's first steps, and DFT finished it. No distortion of lower symmetry was looked for, except any that an order of spins or orbitals brings, so the crystal may be unstable against one.", "The values with spin–orbit coupling rest on a further run, with no atom moved. All the others leave it out. In our tests on six compounds, our DFT code and VASP differed by 0.01 eV per atom on average in the coupling's effect on the formation energy.", "The hull is built from a list of measured and predicted phases of these elements, in the same method. Most of those were relaxed by a learned potential and then loosely by DFT, which in a few left the potential's cell as it was.", "In our tests the cohesive energies of 22 transition metals missed by 0.4 eV per atom on average, and a compound carries its elements' errors in proportion.", "The states at the Fermi level are averaged over about 0.1 eV.", "A label such as Au1 counts that element's sites, in the structure's order.", "Our list of phases has no other structure of this formula, so none was compared."], "structure": {"cell": {"a": 4.772, "c": 10.492}, "sites": [["Ba", "2g", 0, 0.5, 0.2453], ["Au", "1a", 0, 0, 0], ["Au", "1b", 0.5, 0.5, 0], ["Au", "2g", 0, 0.5, 0.6429], ["Ga", "1c", 0.5, 0.5, 0.5], ["Ga", "2g", 0, 0.5, 0.8901], ["Sb", "1d", 0, 0, 0.5]], "relaxed_in": "r²SCAN", "before_relaxation": {"source": "a calculated one from the Alexandria database", "space_group": "P-4m2", "cell": {"a": 4.876, "c": 10.412}, "sites": [["Ba", "2g", 0, 0.5, 0.2456], ["Au", "1a", 0, 0, 0], ["Au", "1b", 0.5, 0.5, 0], ["Au", "2g", 0, 0.5, 0.6428], ["Ga", "1c", 0.5, 0.5, 0.5], ["Ga", "2g", 0, 0.5, 0.893], ["Sb", "1d", 0, 0, 0.5]]}}, "values": {"formation_energy_eV_per_atom": -0.631, "energy_above_hull_meV_per_atom": 63, "cohesive_energy_eV_per_atom": 3.51, "band_gap_eV": 0.0, "states_at_fermi_level_per_eV_per_atom": 0.57, "unenhanced_sommerfeld_coefficient_mJ_per_K2_per_mol_of_atoms": 1.34, "density_g_per_cm3": 9.69, "volume_Å3_per_atom": 23.89, "magnetic_order": "none", "formation_energy_with_spin_orbit_eV_per_atom": -0.642, "band_gap_with_spin_orbit_eV": 0.0, "states_at_fermi_level_with_spin_orbit_per_eV_per_atom": 0.55, "dimensions_of_bonding": 3, "is_polar": false, "nearest_neighbours_Å": {"Au–Ga": 2.59, "Au–Sb": 2.82, "Ba–Au": 3.51}, "neighbours": {"Ba": "8 Au (4 at 3.51 and 4 at 3.57 Å), 7 Ga (2 at 3.58, 4 at 3.66 and 1 at 3.73 Å) and 2 Sb at 3.58 Å", "Au1 and Au2": "4 Ga at 2.65 Å, 4 Au at 3.37 Å and 4 Ba at 3.51 Å", "Au3": "3 Ga (1 at 2.59 and 2 at 2.82 Å), 2 Sb at 2.82 Å and 4 Ba at 3.57 Å", "Ga1": "4 Au at 2.82 Å, 4 Sb at 3.37 Å and 4 Ba at 3.58 Å [distorted cuboctahedron]", "Ga2": "5 Au (1 at 2.59 and 4 at 2.65 Å) and 5 Ba (4 at 3.66 and 1 at 3.73 Å)", "Sb": "4 Au at 2.82 Å, 4 Ga at 3.37 Å and 4 Ba at 3.58 Å [distorted cuboctahedron]"}, "lowest_mixture_of_other_formulas": [{"formula": "BaAu3Ga4", "space_group": "P4/mmm", "share_of_atoms": 0.4, "formation_energy_eV_per_atom": -0.485, "structure_is_from": "Alexandria"}, {"formula": "BaAu3Ga2", "space_group": "Cmcm", "share_of_atoms": 0.3, "formation_energy_eV_per_atom": -0.591, "structure_is_from": "Alexandria"}, {"formula": "BaAuSb", "space_group": "P6_3/mmc", "share_of_atoms": 0.3, "formation_energy_eV_per_atom": -1.077, "structure_is_from": "the Materials Project"}], "energy_above_that_mixture_meV_per_atom": 63}, "notes_on_the_results": {"notes": ["The formation energy is relative to bcc Ba, fcc Au, α-Ga and rhombohedral Sb.", "No lower state came from starting with parallel spins."]}, "run_times": {"relaxation_and_ground_state": ["The learned potential PET-MAD, first guess at the structure, which DFT may not use (10 atoms): 12 s on 4 vCPUs (AMD EPYC).", "Our DFT code, r²SCAN single point, 5 runs (10 atoms): from 23 s (128 k-points, light settings) to 2.0 min (128 k-points, spin-polarised, light settings) on 4 vCPUs (AMD EPYC), summing to 5.8 min.", "Our DFT code, r²SCAN relaxation (10 atoms, 192 k-points, 5 steps): 66 s on 16 vCPUs (AMD EPYC).", "Our DFT code, r²SCAN single point with band energies (10 atoms, 192 k-points, bands at 121 k-points): 35 s on 16 vCPUs (AMD EPYC).", "Our DFT code, r²SCAN single point with density of states (10 atoms, 72 k-points, 576-point k-mesh for the density of states): 58 s on 4 vCPUs (AMD EPYC).", "Our DFT code, r²SCAN+SOC single point with density of states (10 atoms, 72 k-points, 576-point k-mesh for the density of states): 2.7 min on 16 vCPUs (AMD EPYC).", "Together these used 98 vCPU-minutes."]}}